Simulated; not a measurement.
{"formula": "Ba2Zn2Bi2O", "space_group": "P6_3/mmc", "property": "effective masses", "method": {"name": "r²SCAN+rVV10 without spin–orbit coupling or phonons, as the bare bands' conductivity masses, averaged over each edge's carriers at 300 K", "program": "The DFT code and BoltzTraP2 26.3.1", "known_error": "Our tests don't cover masses that fail their checks, or that are from a gap under 0.1 eV."}, "notes": ["Carrier masses, by BoltzTraP2 on the DFT code's bands in r²SCAN+rVV10 without spin–orbit coupling, whose gap is 0.10 eV. They are averaged over the carriers in all of a band edge's valleys at 300 K, with one relaxation time. The figures in these notes are only a guide, and aren't given as values.", "The remaining notes are on the crystal's structure and ground state.", "Without spin–orbit coupling, the gap in r²SCAN+rVV10 of a compound of Pb, Bi or Po can be far wider than the real one, as it is in PbTe and Bi₂Te₃."], "caution": "Some of these results are doubtful; see the notes after them.", "structure": {"cell": {"a": 4.666, "c": 20.284}, "sites": [["Ba", "2a", 0, 0, 0], ["Ba", "2b", 0, 0, 0.25], ["Zn", "4f", "1/3", "2/3", 0.1515], ["Bi", "4f", "1/3", "2/3", 0.6126], ["O", "2c", "1/3", "2/3", 0.25]], "relaxed_in": "r²SCAN+rVV10", "starting_structure": "a guess, made by putting other elements into another crystal's structure, and relaxing or resizing it with learned potentials"}, "values": {"electron_mass_mₑ": null, "hole_mass_mₑ": null}, "ground_state": {"method": "r²SCAN+rVV10", "program": "dft", "energy_above_hull_meV_per_atom": 0, "magnetic_order": "none"}, "notes_on_the_results": {"notes": ["Electrons, whose edge lies at Γ: 0.013 mₑ in the ab plane and 0.17 along c, with a harmonic mean of 0.019. Their density-of-states mass, with all bands and valleys, is 0.026 mₑ. At the edge's own wavevector, the next band lies 0.41 eV higher. Among the states within 0.1 eV of the edge, that vertical distance falls to about 0.29 eV.", "Holes, whose edge lies at Γ: 0.22 mₑ in the ab plane and 0.83 along c, with a harmonic mean of 0.29. Their density-of-states mass, with all bands and valleys, is 0.52 mₑ. Two bands meet at the edge.", "With a gap under 0.1 eV the masses are unsure, since a slight error in the levels could close it, or change a light mass greatly."]}, "run_times": {"this_property": ["r²SCAN+rVV10 single point with band energies, 6 runs (14 atoms, 162 k-points): from 9 s (bands at 24 k-points) to 21 s (bands at 320 k-points) on 16 vCPUs (AMD EPYC), summing to 91 s.", "BoltzTraP2, band interpolation and Boltzmann transport (14 atoms, 7 bands, 170 irreducible k-points): 10 s on 4 vCPUs (AMD EPYC).", "Together these used 25 vCPU-minutes."]}}